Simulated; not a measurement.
{"formula": "Sr5Sn2", "space_group": "C2/c", "property": "Mössbauer parameters", "of": {"nucleus": "119Sn"}, "method": {"name": "r²SCAN", "program": "dft", "known_error": "In our tests its isomer shifts missed 27 measured ones by 0.12 mm/s on average, and its splittings were typically a quarter off, and too large for tin(II)."}, "notes": ["The parameters are for atoms at rest. Velocities are for the γ ray of 23.87 keV. The splitting has the sign of eQVzz, for the excited level's tabulated quadrupole moment Q of −132 mb (Stone, IAEA, INDC(NDS)-0833, 2021).", "The isomer shift is against CaSnO₃ or SnO₂, from the density at the nucleus by a straight line that is fitted to the measured shifts of 27 sites. How well it ranks similar crystals hasn't been tested.", "Spin–orbit coupling is left out, which can move the gradients at and beside Sn. In our tests it moved some heavy elements' by next to nothing, and Bi's in Bi₂Se₃ by over half."], "structure": {"cell": {"a": 18.162, "b": 7.71, "c": 8.508, "beta": 95.51}, "sites": [["Sr", "4e", 0, 0.0603, 0.25], ["Sr", "8f", 0.0893, 0.3656, 0.9297], ["Sr", "8f", 0.2238, 0.0532, 0.3112], ["Sn", "8f", 0.1062, 0.2257, 0.5591]], "relaxed_in": "r²SCAN", "starting_structure": "a calculated one from the Alexandria database"}, "values": {"sites": {"Sn": {"isomer_shift_mm_per_s": 1.9, "quadrupole_splitting_mm_per_s": -0.39, "Vzz_1e21_V_per_m2": 4.67, "asymmetry": 0.26, "Vzz_axis": "towards a neighbouring Sr"}}}, "ground_state": {"method": "r²SCAN", "program": "dft", "energy_above_hull_meV_per_atom": 54, "magnetic_order": "none"}, "notes_on_the_results": {"notes": ["By Löwdin's projections, Sn's valence shell holds 1.35 s and 3.44 p electrons, of which the p orbital along the axis of Vzz holds 1.11 electrons, and the two across it 1.16 each on average. These counts move charge from anions to cations, so they compare only between sites with like neighbours, and to about 0.03 electron. In our tests an imbalance of under 0.2 electron followed the gradient poorly. In a few test crystals an s electron was worth about +3.6 mm/s of shift, and a p electron −0.4."]}, "run_times": {"this_property": ["r²SCAN single point with electric field gradients, 2 runs (14 atoms): 14 s (162 k-points) and 33 s (360 k-points) on 16 vCPUs.", "r²SCAN single point (14 atoms, 162 k-points): 28 s on 16 vCPUs (Intel Xeon).", "Together these used 20 vCPU-minutes."]}}